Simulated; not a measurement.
{"material": "amorphous Sn₄₄Ga₂₉Si₂₇ oxide", "family": "amorphous oxide semiconductors", "design": {"base": "Sn", "second": "Ga", "second_percent": 29, "third": "Si", "third_percent": 27, "fourth": null, "fourth_percent": 0}, "nominal_atomic_percent": {"Ga": 10.16, "O": 64.97, "Si": 9.46, "Sn": 15.41}, "method": "One cell of this glass, which learned potentials quenched from the melt and DFT then relaxed. One cell's values scatter about the glass's. Springs kept the hot anions from pairing. So fast a quench leaves more disorder than a real glass has, and the composition may really crystallise or unmix. VASP then calculated the cells in r²SCAN+rVV10 at one k-point, without spin. A cell counts as relaxed if no force is over 0.15 eV/Å. A learned potential proposes how the ions follow a strain or a field, and directions in which it slides are pinned. That can leave one cell's modulus a fifth too high. The moduli are Voigt's averages, an upper bound. Neighbours are counted within 1.32 times the cation's usual distance to its three nearest anions, and their means are over the cations. The mean bond length averages each kind of bond's median. The formation energy is from the elements' crystals and molecules, whose runs had their own cutoff and k-meshes, with no correction. The electrons' responses are plain r²SCAN's. The spectrum is of independent electrons on a finer mesh, with the empty bands raised by HSE06's shift. Tauc's line is fitted where α is 30,000 to 200,000 per cm, and no gap is given where it ends well below the cells' lowest transitions. The index is at 633 nm, from ε∞ in a finite field, with that spectrum's dispersion.", "check_against_measurements": {"summary": "Against measurements on dense films and bulk glasses of oxides and oxynitrides, this method's mean error, and its root-mean-square error in a change, were: density 1% low and 5% (45 cases); Young's modulus 18% low and 21% (29 cases); index 1% high and 3% (34 cases); dielectric constant κ 3% low and 37% (76 cases); Tauc gap 13% low and 23% (31 cases, and 1 with no value). Over amorphous materials of all sorts, they were 1% high and 2% for 50 bond lengths, and 1% high and 13% for 53 coordination numbers. No formation energy or thermal conductivity was compared.", "properties": {"density": {"bar": "met", "least_change_taken_as_resolved": "12%"}, "Young's modulus": {"bar": "missed, with an error in a change of 21% (23% among films), against a bar of 11% and 64% for predicting no change", "least_change_taken_as_resolved": "26%"}, "refractive index": {"bar": "missed, with an error in a change of 4.1% among films, against a bar of 3.5% and 19% for predicting no change", "least_change_taken_as_resolved": "7%"}, "dielectric constant κ": {"bar": "missed, with an error in a change of 37% (45% among films), against a bar of 15% and 90% for predicting no change", "least_change_taken_as_resolved": "57%"}, "mean bond length": {"bar": "missed, with an error in a change of 2.7% among films, against a bar of 2% and 22% for predicting no change", "least_change_taken_as_resolved": "4%"}, "mean coordination number": {"bar": "missed, with an error in a change of 13% (15% among films), against a bar of 10% and 69% for predicting no change", "least_change_taken_as_resolved": "17%"}}}, "atoms_in_the_cell": {"Ga": 10, "O": 63, "Si": 9, "Sn": 15}, "density_g_per_cm3": 5.076, "youngs_modulus_gpa": 98.573, "mean_coordination": 4.853, "mean_bond_length_angstrom": 1.917, "formation_energy_ev_per_atom": -2.096, "bulk_modulus_gpa": 82.308, "shear_modulus_gpa": 37.901, "failures": [], "structure_from_the_learned_potential": {"cubic_cell_side_angstrom": 10.717, "positions_angstrom": {"Ga": [[7.318, 8.286, 2.29], [9.118, 2.872, 3.415], [1.258, 6.43, 9.602], [10.334, 9.165, 8.588], [8.706, 10.031, 0.376], [7.658, 9.996, 7.639], [6.489, 7.766, 10.513], [4.006, 5.265, 8.057], [0.585, 0.603, 2.004], [3.642, 6.278, 4.891]], "O": [[2.388, 1.713, 8.672], [1.92, 5.331, 4.901], [8.98, 1.02, 3.923], [5.819, 9.198, 9.654], [0.818, 10.393, 9.157], [2.073, 6.717, 0.525], [4.291, 5.862, 10.094], [5.547, 4.395, 3.971], [9.42, 10.022, 6.891], [0.677, 0.095, 3.896], [8.706, 1.101, 0.286], [10.074, 6.966, 5.407], [8.106, 8.273, 0.647], [1.008, 1.601, 0.193], [0.815, 8.304, 7.453], [5.953, 4.988, 8.152], [7.221, 1.169, 7.244], [3.502, 9.3, 8.426], [6.45, 1.093, 4.086], [6.915, 2.89, 10.273], [0.447, 4.434, 6.589], [7.816, 9.579, 4.696], [9.291, 3.693, 0.291], [10.406, 9.841, 1.304], [7.516, 7.903, 7.326], [4.347, 5.49, 6.305], [5.665, 7.725, 1.538], [5.03, 7.726, 4.489], [7.535, 10.155, 2.216], [10.282, 6.647, 2.129], [10.52, 2.097, 8.615], [3.542, 6.326, 2.957], [4.147, 3.531, 9.061], [2.137, 3.978, 1.724], [2.498, 7.703, 5.615], [6.052, 9.777, 6.574], [4.862, 1.588, 1.336], [1.413, 2.534, 4.962], [8.308, 3.725, 7.891], [9.683, 5.949, 8.193], [4.194, 1.977, 4.236], [9.413, 2.263, 6.059], [1.411, 0.292, 6.319], [10.517, 2.291, 2.315], [8.64, 9.641, 9.224], [0.144, 7.841, 10.032], [2.159, 8.779, 2.386], [7.586, 2.692, 2.14], [7.16, 6.146, 9.994], [2.217, 6.076, 8.07], [6.896, 3.195, 5.82], [4.614, 10.116, 2.715], [0.808, 4.591, 9.839], [8.147, 4.475, 3.962], [10.497, 4.27, 3.948], [3.685, 10.332, 5.394], [3.652, 10.182, 0.238], [7.11, 5.883, 5.838], [2.473, 0.845, 2.293], [4.29, 2.049, 6.878], [7.726, 7.209, 3.678], [5.127, 4.282, 1.342], [4.831, 0.844, 9.109]], "Si": [[4.44, 10.034, 9.513], [3.943, 2.033, 8.446], [7.664, 0.089, 3.686], [6.801, 4.553, 4.946], [0.965, 4.033, 5.057], [0.989, 1.234, 9.304], [7.996, 2.52, 6.82], [8.125, 2.55, 0.544], [3.893, 0.337, 1.599]], "Sn": [[7.683, 5.969, 7.929], [5.824, 4.482, 10.113], [5.48, 2.761, 2.79], [10.264, 0.481, 5.57], [0.684, 8.049, 1.294], [6.75, 8.027, 5.465], [2.472, 0.951, 4.431], [4.056, 8.251, 2.727], [0.499, 3.462, 0.816], [0.984, 6.551, 6.44], [10.249, 4.012, 8.365], [2.459, 9.361, 6.784], [5.347, 0.824, 5.783], [9.454, 6.096, 3.801], [3.408, 5.358, 1.189]]}}, "structure_relaxed_by_dft": {"cubic_cell_side_angstrom": 10.694, "positions_angstrom": {"Ga": [[7.277, 8.266, 2.295], [9.091, 2.86, 3.437], [1.24, 6.433, 9.564], [10.302, 9.147, 8.572], [8.669, 10.006, 0.393], [7.635, 9.982, 7.637], [6.459, 7.718, 10.497], [4.007, 5.257, 8.034], [0.573, 0.605, 1.991], [3.643, 6.232, 4.871]], "O": [[2.384, 1.727, 8.653], [1.911, 5.318, 4.879], [8.972, 0.993, 3.887], [5.82, 9.155, 9.608], [0.823, 10.367, 9.144], [2.078, 6.72, 0.512], [4.319, 5.892, 10.07], [5.516, 4.413, 3.951], [9.394, 9.996, 6.859], [0.68, 0.087, 3.89], [8.718, 1.106, 0.286], [10.048, 6.946, 5.388], [8.084, 8.228, 0.654], [0.994, 1.619, 0.186], [0.812, 8.278, 7.437], [5.954, 4.998, 8.134], [7.212, 1.172, 7.246], [3.502, 9.265, 8.395], [6.451, 1.116, 4.081], [6.901, 2.871, 10.227], [0.442, 4.421, 6.584], [7.773, 9.537, 4.639], [9.28, 3.696, 0.249], [10.37, 9.806, 1.322], [7.515, 7.893, 7.33], [4.335, 5.396, 6.27], [5.616, 7.711, 1.539], [5.015, 7.705, 4.502], [7.486, 10.149, 2.171], [10.274, 6.587, 2.124], [10.497, 2.082, 8.549], [3.534, 6.306, 2.949], [4.149, 3.531, 9.066], [2.158, 3.983, 1.716], [2.506, 7.684, 5.598], [6.038, 9.753, 6.551], [4.872, 1.577, 1.327], [1.405, 2.518, 4.957], [8.301, 3.742, 7.87], [9.694, 5.954, 8.182], [4.182, 1.995, 4.219], [9.362, 2.283, 5.997], [1.404, 0.296, 6.325], [10.494, 2.302, 2.316], [8.608, 9.628, 9.217], [0.118, 7.829, 10.02], [2.129, 8.749, 2.426], [7.572, 2.7, 2.126], [7.193, 6.103, 10.002], [2.221, 6.054, 8.045], [6.833, 3.2, 5.837], [4.602, 10.102, 2.735], [0.837, 4.574, 9.818], [8.107, 4.453, 3.983], [10.466, 4.259, 3.943], [3.679, 10.314, 5.381], [3.658, 10.128, 0.245], [7.088, 5.883, 5.848], [2.469, 0.845, 2.27], [4.302, 2.057, 6.876], [7.703, 7.173, 3.675], [5.12, 4.275, 1.331], [4.822, 0.832, 9.096]], "Si": [[4.438, 9.993, 9.49], [3.942, 2.033, 8.442], [7.64, 0.091, 3.65], [6.751, 4.558, 4.955], [0.959, 4.019, 5.05], [0.983, 1.236, 9.277], [7.963, 2.532, 6.809], [8.114, 2.549, 0.529], [3.893, 0.331, 1.592]], "Sn": [[7.691, 5.966, 7.932], [5.825, 4.473, 10.088], [5.476, 2.768, 2.775], [10.245, 0.499, 5.556], [0.674, 8.02, 1.304], [6.744, 8.005, 5.463], [2.474, 0.951, 4.402], [4.029, 8.24, 2.754], [0.504, 3.476, 0.832], [0.984, 6.535, 6.419], [10.236, 4.007, 8.365], [2.449, 9.342, 6.763], [5.342, 0.832, 5.77], [9.417, 6.065, 3.791], [3.418, 5.371, 1.174]]}}, "run_times": ["melt and quench on the learned potential PET-MAD-S 1.6 (with VASP's single points, to correct its pressure), 6 runs (97 to 100 atoms): 1,839 to 3,565 s each on 16 vCPUs (AMD EPYC, Intel Xeon).", "r²SCAN+rVV10 relaxation in VASP, 6 runs (97 to 100 atoms): 469 to 2,550 s each on 16 vCPUs (AMD EPYC, Intel Xeon).", "r²SCAN response to a field in VASP, 4 runs (97 to 100 atoms): 950 to 2,567 s each on 16 vCPUs (AMD EPYC, Intel Xeon).", "r²SCAN+rVV10 force constants in VASP, 4 runs (97 to 100 atoms): 1,359 to 1,531 s each on 16 vCPUs (AMD EPYC).", "r²SCAN+rVV10 elastic constants in VASP, 6 runs (97 to 100 atoms): 1,904 to 2,618 s each on 16 vCPUs (AMD EPYC, Intel Xeon).", "HSE06 levels in VASP, 4 runs (97 to 100 atoms): 180 to 293 s each on 16 vCPUs (AMD EPYC, Intel Xeon).", "r²SCAN optical spectrum in VASP, 4 runs (97 to 100 atoms): 941 to 1,795 s each on 16 vCPUs (AMD EPYC, Intel Xeon)."]}